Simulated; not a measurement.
{"formula": "CaInGa", "space_group": "P-6m2", "property": "relaxed structure and formation energy", "method": {"name": "r²SCAN", "program": "dft", "known_error": "On alloys and other crystals with few anions or none in our tests, it missed measured formation enthalpies by 0.05 eV per atom and volumes by 1.5% on average. Its competing phases and elements may have used any of our builds. Put on one zero, their energies agreed within 0.13 meV per atom in nine of ten, but about one magnetic run in fifty ended in another state."}, "notes": ["A learned potential took the relaxation's first steps, and DFT finished it. No distortion of lower symmetry was looked for, except any that an order of spins or orbitals brings, so the crystal may be unstable against one.", "The hull is built from a list of measured and predicted phases of these elements, in the same method. Most of those were relaxed by a learned potential and then loosely by DFT, which in a few left the potential's cell as it was.", "The states at the Fermi level are averaged over about 0.1 eV.", "A label such as Ca1 counts that element's sites, in the structure's order.", "The formation energy is relative to fcc Ca, tetragonal In and α-Ga.", "Our list of phases has no other structure of this formula, so none was compared."], "values": {"formation_energy_eV_per_atom": -0.577, "energy_above_hull_meV_per_atom": 20, "cohesive_energy_eV_per_atom": 3.02, "band_gap_eV": 0.0, "states_at_fermi_level_per_eV_per_atom": 0.1, "unenhanced_sommerfeld_coefficient_mJ_per_K2_per_mol_of_atoms": 0.25, "density_g_per_cm3": 5.19, "volume_Å3_per_atom": 23.97, "magnetic_order": "none", "dimensions_of_bonding": 3, "is_polar": false, "nearest_neighbours_Å": {"In–Ga": 2.8, "Ca–Ga": 3.06, "Ca–In": 3.15}, "neighbours": {"Ca1": "6 In at 3.15 Å, 6 Ga at 3.59 Å and 2 Ca at 3.78 Å", "Ca2": "6 Ga at 3.06 Å, 6 In at 3.47 Å and 2 Ca at 3.78 Å", "In": "3 Ga at 2.80 Å, 6 Ca (3 at 3.15 and 3 at 3.47 Å) and 1 In at 3.23 Å", "Ga": "3 In at 2.80 Å, 1 Ga at 2.85 Å and 6 Ca (3 at 3.06 and 3 at 3.59 Å)"}, "lowest_mixture_of_other_formulas": [{"formula": "CaGa2", "space_group": "P6_3/mmc", "share_of_atoms": 0.5, "formation_energy_eV_per_atom": -0.601, "structure_is_from": "the Materials Project"}, {"formula": "CaIn2", "space_group": "P6_3/mmc", "share_of_atoms": 0.5, "formation_energy_eV_per_atom": -0.594, "structure_is_from": "the Materials Project"}], "energy_above_that_mixture_meV_per_atom": 20}, "structure": {"cell": {"a": 4.684, "c": 7.57}, "sites": [["Ca", "1a", 0, 0, 0], ["Ca", "1b", 0, 0, 0.5], ["In", "2h", "1/3", "2/3", 0.2136], ["Ga", "2i", "2/3", "1/3", 0.3116]], "relaxed_in": "r²SCAN", "before_relaxation": {"source": "a calculated one from the Open Quantum Materials Database", "space_group": "P-6m2", "cell": {"a": 4.732, "c": 7.55}, "sites": [["Ca", "1a", 0, 0, 0], ["Ca", "1b", 0, 0, 0.5], ["In", "2h", "1/3", "2/3", 0.2153], ["Ga", "2i", "2/3", "1/3", 0.3087]]}}, "notes_on_the_results": {"notes": ["No moments survive from a start with parallel spins.", "Its electrons could fill whole bands, but these overlap the next by at least 0.97 eV."]}, "run_times": {"relaxation_and_ground_state": ["The learned potential PET-MAD, first guess at the structure, which DFT may not use (6 atoms): 11 s on 4 vCPUs (AMD EPYC).", "r²SCAN single point, 4 runs (6 atoms): from 7 s (320 k-points, light settings) to 11 s (320 k-points, spin-polarised, light settings) on 4 vCPUs (AMD EPYC), summing to 37 s.", "r²SCAN relaxation (6 atoms, 320 k-points, 5 steps): 14 s on 4 vCPUs (AMD EPYC).", "r²SCAN single point with band energies (6 atoms, 486 k-points, bands at 138 k-points): 21 s on 4 vCPUs (AMD EPYC).", "Together these used 5.5 vCPU-minutes."]}}